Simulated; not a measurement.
{"formula": "LiCuPu2S5", "space_group": "Cmc2_1", "property": "electric field gradients and quadrupole couplings", "method": {"name": "r²SCAN", "program": "dft", "known_error": "These runs use the DFT code's usual PAW data, as the ground state did."}, "notes": ["The gradients are for atoms at rest. Vzz is the tensor's principal value of largest size. A coupling is the size of eQVzz/h, for the isotope's tabulated quadrupole moment Q (Stone, IAEA, INDC(NDS)-0833, 2021). A site's number counts its element's sites in the structure's order.", "Spin–orbit coupling is left out, which can move the gradients at and beside Pu. In our tests it moved some heavy elements' by next to nothing, and Bi's in Bi₂Se₃ by over half.", "The gradients are those of the magnetic state, whose order, uneven filling of the orbitals or slight distortion can give a site a gradient or an asymmetry that the structure's symmetry forbids. Where it makes a site's atoms differ, the largest is given. An NQR line leaves out the hyperfine field of that order, which would split it.", "The remaining notes are on the crystal's structure and ground state.", "A partly filled 5f shell has several states in r²SCAN, and a calculation can end in one that is up to 0.1 eV per atom above the lowest, with another gap and another ranking of the magnetic orders.", "r²SCAN puts the filled 5f levels of plutonium too high and the empty ones too low, which can close a gap.", "r²SCAN can give a metal moments that are too large, or that the real one lacks, and can choose the wrong order."], "caution": "Some of these results are doubtful; see the notes after them.", "structure": {"cell": {"a": 3.889, "b": 16.266, "c": 10.65}, "sites": [["Li", "4a", 0, 0.2117, 0], ["Cu", "4a", 0, 0.4084, 0.4842], ["Pu", "4a", 0, 0.1265, 0.6837], ["Pu", "4a", 0, 0.1117, 0.3043], ["S", "4a", 0, 0.0324, 0.0651], ["S", "4a", 0, 0.3107, 0.654], ["S", "4a", 0, 0.2977, 0.3379], ["S", "4a", 0, 0.3576, 0.9987], ["S", "4a", 0, 0.4829, 0.2965]], "relaxed_in": "r²SCAN", "starting_structure": "a calculated one from the Alexandria database"}, "values": {"sites": {"Li": {"Vzz_1e21_V_per_m2": 0.02}, "Cu": {"Vzz_1e21_V_per_m2": 7.83, "asymmetry": 0.4, "Vzz_axis": "towards a neighbouring S", "isotope": "63Cu", "quadrupole_coupling_size_MHz": 41.7, "highest_NQR_line_MHz": 21.4}, "Pu1": {"Vzz_1e21_V_per_m2": null}, "Pu2": {"Vzz_1e21_V_per_m2": null}, "S1": {"Vzz_1e21_V_per_m2": -5.38, "asymmetry": 0.71, "isotope": "33S", "quadrupole_coupling_size_MHz": 9.03, "highest_NQR_line_MHz": 4.88}, "S2": {"Vzz_1e21_V_per_m2": 6.71, "asymmetry": 0.2, "isotope": "33S", "quadrupole_coupling_size_MHz": 11.3, "highest_NQR_line_MHz": 5.66}, "S3": {"Vzz_1e21_V_per_m2": 6.25, "asymmetry": 0.06, "isotope": "33S", "quadrupole_coupling_size_MHz": 10.5, "highest_NQR_line_MHz": 5.25}, "S4": {"Vzz_1e21_V_per_m2": -2.82, "asymmetry": 0.25, "isotope": "33S", "quadrupole_coupling_size_MHz": 4.73, "highest_NQR_line_MHz": 2.39}, "S5": {"Vzz_1e21_V_per_m2": 5.9, "asymmetry": 0.21, "isotope": "33S", "quadrupole_coupling_size_MHz": 9.9, "highest_NQR_line_MHz": 4.98}}}, "ground_state": {"method": "r²SCAN", "program": "dft", "energy_above_hull_meV_per_atom": 39, "magnetic_order": "antiferromagnetic"}, "notes_on_the_results": {"notes": ["In 10²¹ V/m², Vzz comes out as +26.3 (asymmetry 0.63) at Pu1 and +20.9 (asymmetry 0.49) at Pu2. That isn't given as a value, since the f shell may be partly filled, and this calculation can't be relied on for which of its orbitals are filled.", "At Li, S1, S2, S3, S4 and S5, a coarser mesh of k-points may change the gradient by up to a quarter, or by 0.04 × 10²¹ V/m² where it is small.", "At Li the asymmetry comes out as 0.97, and 7Li's coupling and highest NQR line as 0.021 and 0.012 MHz. Only Vzz is given as a value, and it shows only that the gradient is near zero, since in a metal so small a one may be mostly the k-mesh's noise.", "Where the asymmetry is near 1, Vzz's sign and axis say little.", "The remaining notes are on the crystal's structure and ground state.", "The crystal's relaxation moved far from the starting structure.", "The ground state's moments on plutonium are the spins alone, without the orbital moments that spin–orbit coupling brings. The real moments on plutonium, and their order, may be quite different, or they may vanish."]}, "run_times": {"this_property": ["r²SCAN single point with electric field gradients (36 atoms, 168 k-points, spin-polarised): 4.6 min on 16 vCPUs (Intel Xeon).", "r²SCAN single point with electric field gradients on a coarser k-mesh as a check (36 atoms, 84 k-points, spin-polarised): 2.5 min on 16 vCPUs (Intel Xeon).", "Together these used 1.9 vCPU-hours."]}}